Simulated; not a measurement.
{"formula": "CsCd2MnBr8", "space_group": "P-1", "property": "band gap", "method": {"name": "HSE06, without phonons or spin–orbit coupling", "program": "dft", "known_error": "We have no test on such magnets, and in our tests on 44 magnetic insulators of 3d metals HSE06 missed the measured gap by 0.7 eV on average."}, "notes": ["Whether the gap is direct is judged in the zone of the magnetic cell, which is twice as large as the crystal's primitive cell and folds its bands.", "HSE06 can hold up moments and open a false gap in a compound that is really a metal, as many with one d electron or a mixed valence are.", "The remaining notes are on the crystal's structure and ground state.", "r²SCAN+U+rVV10 can choose the wrong magnetic order, or give one to a crystal that really has none."], "caution": "The crystal's structure or ground state is in some doubt; see the notes after the results.", "structure": {"cell": {"a": 7.258, "b": 6.646, "c": 9.478, "alpha": 74.44, "beta": 82.74, "gamma": 60}, "sites": [["Cs", "1a", 0, 0, 0], ["Cd", "2i", 0.4571, 0.2903, 0.3368], ["Mn", "1b", 0, 0, 0.5], ["Br", "2i", 0.1707, 0.6731, 0.72], ["Br", "2i", 0.2285, 0.1937, 0.5651], ["Br", "2i", 0.2998, 0.7684, 0.344], ["Br", "2i", 0.344, 0.3163, 0.0855]], "relaxed_in": "r²SCAN+U+rVV10 (U = 1.7 eV on Mn)", "starting_structure": "a calculated one from the Alexandria database"}, "values": {"band_gap_eV": 0.94, "gap_type": "indirect", "least_direct_gap_eV": 0.99, "sizes_of_the_largest_moments_within_atomic_spheres_μB": {"Mn": 4.0}}, "ground_state": {"method": "r²SCAN+U+rVV10", "program": "dft", "energy_above_hull_meV_per_atom": 93, "band_gap_eV": 0.31, "magnetic_order": "antiferromagnetic", "kind_of_order_is_decided_in_this_method": false}, "notes_on_the_results": {"notes": ["The remaining notes are on the crystal's structure and ground state.", "The crystal's relaxation moved far from the starting structure.", "The magnetic order is undecided, since the lowest states are too close to rank with confidence."]}, "run_times": {"this_property": ["HSE06 single point with band energies, 2 runs (24 atoms, 12 k-points, bands at 6 k-points, spin-polarised): 29 to 30 s each on 32 vCPUs (AMD EPYC).", "PBEsol+U single point, 2 runs (24 atoms, 4 k-points, spin-polarised): 6 to 7 s each on 4 vCPUs (AMD EPYC).", "PBEsol+U search for the lowest filling of the orbitals (24 atoms, 4 k-points, spin-polarised, light settings): 10 s on 4 vCPUs (AMD EPYC).", "Together these used 33 vCPU-minutes."]}}